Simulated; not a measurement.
{"formula": "CuMgPuSe3", "space_group": "P2_1/m", "property": "Bader charges", "method": {"name": "r²SCAN, with Bader's analysis of the density", "program": "our DFT code", "known_error": "In our tests on over 100 crystals, our DFT code's and VASP's mean charges of an element differed by 0.01 e in the median, and by about 0.3 e at most, in perchlorates, where our DFT code's match a calculation with all the electrons."}, "notes": ["Sites are numbered by element in the order of the structure's list, and are given only where an element's atoms differ by 0.05 e or more.", "A Bader charge is not an oxidation state: in a salt it's usually smaller, and in an alloy it also counts how the atoms share the space.", "Our own script averages the atoms' charges, and gives any maximum of the density on a bond between two like atoms of a non-metal or metalloid to those atoms.", "The values leave out spin–orbit coupling.", "The remaining notes are on the crystal's structure and ground state.", "A partly filled 5f shell has several states in r²SCAN, and a calculation can end in one that is up to 0.1 eV per atom above the lowest, with another gap and another ranking of the magnetic orders.", "r²SCAN puts the filled 5f levels of plutonium too high and the empty ones too low, so the real gap may be much wider than r²SCAN's.", "The ground state's two gaps alone don't show whether spin–orbit coupling has inverted the bands.", "r²SCAN can choose the wrong magnetic order, or give one to a crystal that really has none."], "caution": "The crystal's structure or ground state is in some doubt; see the notes after the results.", "structure": {"cell": {"a": 8.051, "b": 3.936, "c": 8.618, "beta": 102.57}, "sites": [["Cu", "2e", 0.0767, 0.25, 0.0715], ["Mg", "2e", 0.6594, 0.25, 0.6618], ["Pu", "2e", 0.182, 0.25, 0.7333], ["Se", "2e", 0.1014, 0.25, 0.361], ["Se", "2e", 0.5745, 0.25, 0.3418], ["Se", "2e", 0.7584, 0.25, 0.9873]], "relaxed_in": "r²SCAN", "starting_structure": "a calculated one from the Alexandria database"}, "values": {"mean_charges_e": {"Cu": 0.29, "Mg": 1.69, "Pu": 1.73, "Se": -1.23}, "charges_of_unlike_sites_e": {"Se1": -1.29, "Se2": -1.42, "Se3": -0.99}, "mean_basin_volumes_Å3": {"Cu": 12.7, "Mg": 6.1, "Pu": 21.3, "Se": 31.0}}, "ground_state": {"method": "r²SCAN", "program": "our DFT code", "energy_above_hull_meV_per_atom": 15, "magnetic_order": "ferromagnetic", "kind_of_order_is_decided_in_this_method": false}, "notes_on_the_results": {"notes": ["The remaining notes are on the crystal's structure and ground state.", "The ground state's moments on plutonium are the spins alone, without the orbital moments that spin–orbit coupling brings. The real moments on plutonium, and their order, may be quite different, or they may vanish.", "The magnetic order is undecided, since the lowest states are too close to rank with confidence.", "The gap depends on the order: in r²SCAN and on the same k-points, another state, with opposed spins and no net moment, has a gap that is 0.06 eV wider."]}, "run_times": {"this_property": ["Our DFT code, r²SCAN single point with Bader charges (12 atoms, 168 k-points, spin-polarised): 1.9 min on 16 vCPUs (Intel Xeon)."]}}